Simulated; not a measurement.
{"formula": "Ca2BiAt", "space_group": "R-3m", "property": "electric field gradients and quadrupole couplings", "method": {"name": "r²SCAN+rVV10", "program": "dft", "known_error": "In our tests on 74 crystals, 83 quadrupole couplings of various elements lay typically 10% from the measured ones, and within 25% four times in five, though small ones can be far off."}, "notes": ["The gradients are for atoms at rest. Vzz is the tensor's principal value of largest size. A coupling is the size of eQVzz/h, for the isotope's tabulated quadrupole moment Q (Stone, IAEA, INDC(NDS)-0833, 2021, and for Bi arXiv:2503.19488). The gradients are calculated with harder PAW data than usual, which can change the gradients at elements other than Bi by about a tenth.", "Spin–orbit coupling is left out, which can move the gradients at and beside Bi and At. In our tests it moved some heavy elements' by next to nothing, and Bi's in Bi₂Se₃ by over half.", "The remaining notes are on the crystal's structure and ground state.", "Nearly all the compounds of At from which the hull is built are copies of like elements' compounds, so a missing competing phase is likelier than usual.", "Spin–orbit coupling, left out unless a result names it, is strong in At. In our r²SCAN tests it raised four astatides' formation energies by 0.2 eV per At atom, lowered KAtF₄'s by as much, and narrowed the astatides' gaps by up to 0.9 eV.", "The ground state's two gaps alone don't show whether spin–orbit coupling has inverted the bands.", "Without spin–orbit coupling, the gap in r²SCAN+rVV10 of a compound of Pb, Bi or Po can be far wider than the real one, as it is in PbTe and Bi₂Te₃.", "With spin–orbit coupling a gap in r²SCAN+rVV10 is usually too narrow, unless the bands are inverted, so it needn't be nearer the real one than the gap without."], "values": {"sites": {"Ca": {"Vzz_1e21_V_per_m2": 1.53, "asymmetry": 0.0, "isotope": "43Ca", "quadrupole_coupling_size_MHz": 1.51, "highest_NQR_line_MHz": 0.323}, "Bi": {"Vzz_1e21_V_per_m2": 10.8, "asymmetry": 0.0, "Vzz_axis": "along c", "isotope": "209Bi", "quadrupole_coupling_size_MHz": 110, "highest_NQR_line_MHz": 18.3}, "At": {"Vzz_1e21_V_per_m2": -6.82, "asymmetry": 0.0}}}, "structure": {"cell": {"a": 4.691, "c": 22.892}, "sites": [["Ca", "6c", 0, 0, 0.265], ["Bi", "3a", 0, 0, 0], ["At", "3b", 0, 0, 0.5]], "relaxed_in": "r²SCAN+rVV10", "starting_structure": "a guess, made by putting other elements into another crystal's structure, with its cell estimated from like compounds, by learned potentials and a fit to DFT's volumes"}, "ground_state": {"method": "r²SCAN+rVV10", "program": "dft", "energy_above_hull_meV_per_atom": 17, "magnetic_order": "none"}, "notes_on_the_results": {"notes": ["By Löwdin's projections, Bi's p orbital along the axis of Vzz holds 1.47 electrons, and the two across it 1.44 each on average. These counts move charge from anions to cations, so they compare only between sites with like neighbours, and to about 0.03 electron. In our tests an imbalance of under 0.2 electron followed the gradient poorly."]}, "run_times": {"this_property": ["r²SCAN+rVV10 single point with electric field gradients (4 atoms, 256 k-points, 800 eV cutoff): 34 s on 4 vCPUs (Intel Xeon).", "r²SCAN+rVV10 single point (4 atoms, 256 k-points): 25 s on 4 vCPUs (Intel Xeon).", "Together these used 3.9 vCPU-minutes."]}}